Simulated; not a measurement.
{"material": "amorphous Ta₇₂Zr₂₈ oxide", "family": "amorphous high-κ oxides", "design": {"base": "Ta", "second": "Zr", "second_percent": 28, "third": null, "third_percent": 0, "fourth": null, "fourth_percent": 0, "nitrogen": 0}, "nominal_atomic_percent": {"O": 70.24, "Ta": 21.43, "Zr": 8.33}, "method": "One cell of this glass, which learned potentials quenched from the melt and DFT then relaxed. One cell's values scatter about the glass's. Springs kept the hot anions from pairing. So fast a quench leaves more disorder than a real glass has, and the composition may really crystallise or unmix. VASP then calculated the cells in r²SCAN+rVV10 at one k-point, without spin. A cell counts as relaxed if no force is over 0.15 eV/Å. A learned potential proposes how the ions follow a strain or a field, and directions in which it slides are pinned. That can leave one cell's modulus a fifth too high. The moduli are Voigt's averages, an upper bound. Neighbours are counted within 1.32 times the cation's usual distance to its three nearest anions, and their means are over the cations. The mean bond length averages each kind of bond's median. The formation energy is from the elements' crystals and molecules, whose runs had their own cutoff and k-meshes, with no correction. The electrons' responses are plain r²SCAN's. The spectrum is of independent electrons on a finer mesh, with the empty bands raised by HSE06's shift. Tauc's line is fitted where α is 30,000 to 200,000 per cm, and no gap is given where it ends well below the cells' lowest transitions. The index is at 633 nm, from ε∞ in a finite field, with that spectrum's dispersion.", "check_against_measurements": {"summary": "Against measurements on dense films and bulk glasses of oxides and oxynitrides, this method's mean error, and its root-mean-square error in a change, were: density 1% low and 5% (45 cases); Young's modulus 18% low and 21% (29 cases); index 1% high and 3% (34 cases); dielectric constant κ 3% low and 37% (76 cases); Tauc gap 13% low and 23% (31 cases, and 1 with no value). Over amorphous materials of all sorts, they were 1% high and 2% for 50 bond lengths, and 1% high and 13% for 53 coordination numbers. No formation energy or thermal conductivity was compared.", "properties": {"density": {"bar": "met", "least_change_taken_as_resolved": "12%"}, "Young's modulus": {"bar": "missed, with an error in a change of 21% (23% among films), against a bar of 11% and 64% for predicting no change", "least_change_taken_as_resolved": "26%"}, "refractive index": {"bar": "missed, with an error in a change of 4.1% among films, against a bar of 3.5% and 19% for predicting no change", "least_change_taken_as_resolved": "7%"}, "dielectric constant κ": {"bar": "missed, with an error in a change of 37% (45% among films), against a bar of 15% and 90% for predicting no change", "least_change_taken_as_resolved": "57%"}, "Tauc gap": {"bar": "missed, with an error in a change of 23%, against a bar of 9% and 39% for predicting no change", "least_change_taken_as_resolved": "26%"}, "mean bond length": {"bar": "missed, with an error in a change of 2.7% among films, against a bar of 2% and 22% for predicting no change", "least_change_taken_as_resolved": "4%"}, "mean coordination number": {"bar": "missed, with an error in a change of 13% (15% among films), against a bar of 10% and 69% for predicting no change", "least_change_taken_as_resolved": "17%"}}}, "atoms_in_the_cell": {"O": 73, "Ta": 22, "Zr": 9}, "density_g_per_cm3": 7.188, "youngs_modulus_gpa": 101.771, "mean_coordination": 5.871, "mean_bond_length_angstrom": 2.014, "formation_energy_ev_per_atom": -3.183, "static_dielectric_constant": 19.592, "refractive_index": 2.14, "tauc_gap_ev": 4.647, "bulk_modulus_gpa": 76.801, "shear_modulus_gpa": 39.781, "electronic_dielectric_constant": 4.399, "hse06_gap_between_levels_at_gamma_ev": 4.475, "failures": [], "structure_from_the_learned_potential": {"cubic_cell_side_angstrom": 11.297, "positions_angstrom": {"O": [[4.409, 7.895, 4.778], [6.007, 7.556, 11.002], [8.975, 0.909, 0.547], [9.023, 7.216, 11.223], [7.148, 5.08, 8.142], [2.735, 10.87, 1.919], [1.626, 5.494, 8.673], [2.186, 8.649, 3.377], [9.583, 3.661, 7.523], [2.469, 4.189, 10.961], [7.794, 11.169, 2.869], [8.757, 6.646, 5.301], [1.5, 4.537, 1.753], [6.831, 4.04, 3.186], [4.814, 11.052, 3.381], [4.995, 6.794, 7.111], [10.63, 6.37, 7.362], [0.492, 6.875, 4.833], [0.939, 3.82, 6.684], [3.404, 9.323, 11.124], [3.568, 0.751, 11.238], [10.956, 3.352, 0.788], [6.65, 8.923, 3.511], [5.552, 2.969, 9.917], [3.973, 4.116, 4.339], [7.254, 4.931, 10.965], [7.876, 9.943, 10.495], [6.426, 6.072, 4.841], [0.453, 0.797, 3.03], [0.214, 3.331, 9.582], [3.653, 4.084, 7.454], [8.319, 10.801, 7.783], [3.014, 1.865, 6.024], [7.686, 0.98, 5.331], [8.789, 9.565, 5.151], [8.245, 3.844, 5.31], [9.168, 9.384, 1.392], [2.604, 2.024, 8.781], [5.985, 10.697, 0.875], [8.729, 2.866, 10.04], [5.281, 9.183, 8.914], [10.59, 5.559, 9.815], [1.985, 10.705, 9.407], [3.176, 7.86, 8.67], [10.527, 7.57, 2.711], [2.57, 8.518, 6.331], [0.777, 11.288, 6.993], [2.507, 11.056, 4.59], [6.687, 8.571, 6.751], [0.03, 9.596, 4.574], [4.3, 5.586, 9.399], [3.326, 2.063, 2.524], [2.677, 5.773, 5.929], [7.439, 6.459, 2.385], [10.41, 9.015, 7.434], [1.353, 3.432, 4.117], [3.806, 10.92, 7.058], [4.69, 6.875, 2.145], [9.948, 1.249, 6.59], [10.532, 0.342, 9.327], [4.542, 4.311, 1.578], [9.833, 4.881, 3.226], [7.182, 2.368, 7.829], [0.67, 9.677, 1.312], [0.862, 1.049, 0.296], [8.168, 7.57, 8.552], [5.271, 1.935, 4.623], [0.249, 6.383, 0.806], [2.429, 6.163, 3.204], [5.626, 10.471, 5.641], [11.094, 8.543, 10.342], [5.755, 1.893, 1.815], [3.1, 6.76, 0.094]], "Ta": [[3.246, 6.025, 7.846], [0.589, 4.65, 11.082], [11.13, 4.575, 7.981], [7.39, 6.552, 0.466], [10.661, 8.315, 0.928], [3.24, 5.593, 1.537], [4.587, 0.431, 1.602], [2.575, 3.678, 5.608], [2.056, 10.891, 0.069], [1.246, 10.372, 3.372], [5.737, 7.354, 3.585], [8.413, 2.334, 6.451], [2.378, 7.482, 4.818], [5.164, 3.178, 3.126], [7.943, 10.753, 0.953], [7.355, 10.527, 4.55], [2.319, 0.431, 7.892], [4.218, 0.435, 5.09], [7.205, 3.645, 9.356], [10.225, 10.997, 7.648], [4.173, 7.934, 10.281], [8.172, 5.19, 4.004]], "Zr": [[7.289, 9.398, 8.714], [10.26, 8.142, 5.54], [10.107, 7.391, 9.076], [10.357, 1.855, 10.702], [4.606, 8.882, 6.918], [0.275, 5.884, 2.951], [7.026, 6.603, 6.84], [3.715, 3.553, 9.471], [1.391, 2.4, 2.371]]}}, "structure_relaxed_by_dft": {"cubic_cell_side_angstrom": 11.131, "positions_angstrom": {"O": [[4.283, 8.032, 4.717], [5.824, 7.486, 10.775], [8.856, 0.801, 0.568], [8.985, 7.096, 11.04], [6.938, 5.012, 8.118], [2.329, 10.922, 1.802], [1.859, 5.266, 8.735], [2.454, 8.862, 3.326], [9.47, 3.867, 7.283], [2.271, 3.382, 10.795], [7.761, 11.046, 2.884], [8.61, 6.591, 5.292], [1.626, 4.27, 1.854], [6.902, 3.883, 2.85], [4.539, 10.816, 3.159], [5.057, 6.848, 7.201], [10.617, 6.49, 7.39], [0.514, 6.562, 5.035], [1.121, 3.827, 6.724], [2.915, 8.632, 0.293], [3.378, 0.042, 10.845], [10.936, 3.194, 0.758], [6.722, 8.869, 3.656], [5.235, 2.864, 9.733], [3.856, 4.216, 3.641], [7.092, 4.888, 10.87], [8.01, 9.727, 10.316], [6.192, 6.141, 4.683], [0.342, 0.901, 2.946], [0.081, 3.373, 9.424], [3.743, 4.279, 7.242], [8.105, 10.816, 7.475], [3.314, 2.172, 5.625], [7.638, 1.192, 5.161], [9.163, 9.751, 5.184], [7.613, 4.091, 5.42], [8.747, 8.958, 1.581], [2.555, 1.824, 8.442], [5.878, 10.245, 0.865], [8.468, 2.83, 9.94], [5.326, 9.563, 8.501], [10.752, 5.706, 9.744], [1.722, 10.088, 9.224], [3.201, 7.74, 8.994], [10.325, 7.407, 3.11], [2.696, 8.07, 6.657], [0.797, 0.017, 6.743], [2.39, 0.16, 4.46], [6.802, 8.52, 6.513], [0.628, 9.08, 4.913], [4.256, 5.547, 9.468], [3.445, 2.003, 2.034], [2.864, 5.87, 5.704], [7.252, 6.472, 2.311], [10.243, 8.981, 7.519], [1.19, 3.881, 4.219], [3.614, 10.767, 6.678], [4.524, 6.901, 1.981], [9.852, 1.482, 6.343], [10.3, 0.481, 8.97], [4.721, 4.352, 1.216], [9.555, 4.673, 3.352], [7.064, 2.345, 7.74], [0.404, 9.451, 1.693], [0.705, 0.738, 0.085], [8.116, 7.431, 8.443], [5.333, 1.981, 4.145], [0.029, 6.081, 1.147], [2.234, 6.393, 3.245], [5.682, 10.554, 5.495], [0.052, 8.548, 10.606], [5.776, 1.638, 1.303], [2.543, 5.971, 0.294]], "Ta": [[3.278, 6.221, 7.652], [0.81, 4.64, 10.972], [11.064, 4.607, 7.925], [7.261, 6.548, 0.402], [10.351, 7.952, 1.309], [3.297, 5.277, 2.063], [4.361, 0.249, 1.317], [2.602, 3.885, 5.447], [1.649, 10.039, 0.043], [1.188, 10.341, 3.436], [5.571, 7.475, 3.502], [8.251, 2.542, 6.352], [2.162, 7.676, 4.792], [5.249, 2.98, 2.518], [7.783, 10.483, 0.972], [7.517, 10.49, 4.62], [2.229, 0.124, 7.865], [4.228, 0.586, 4.828], [6.904, 3.575, 9.297], [10.011, 10.977, 7.285], [3.871, 7.147, 10.593], [7.861, 5.15, 3.861]], "Zr": [[7.257, 9.368, 8.52], [10.167, 7.86, 5.646], [10.083, 7.542, 9.118], [10.106, 1.825, 10.502], [4.754, 8.964, 6.714], [0.288, 5.449, 3.208], [7.062, 6.486, 6.783], [3.436, 3.522, 9.164], [1.408, 1.932, 1.631]]}}, "run_times": ["melt and quench on the learned potential PET-MAD-S 1.6 (with VASP's single points, to correct its pressure), 6 runs (101 to 104 atoms): 5,235 to 8,235 s each on 4 vCPUs (AMD EPYC).", "r²SCAN+rVV10 relaxation in VASP, 6 runs (101 to 104 atoms): 386 to 1,974 s each on 16 vCPUs (AMD EPYC, Intel Xeon).", "r²SCAN response to a field in VASP, 4 runs (101 to 104 atoms): 1,410 to 3,928 s each on 16 vCPUs (AMD EPYC, Intel Xeon).", "r²SCAN+rVV10 force constants in VASP, 4 runs (101 to 104 atoms): 585 to 1,125 s each on 16 vCPUs (AMD EPYC, Intel Xeon).", "r²SCAN+rVV10 elastic constants in VASP, 6 runs (101 to 104 atoms): 1,216 to 1,996 s each on 16 vCPUs (AMD EPYC, Intel Xeon).", "HSE06 levels in VASP, 4 runs (101 to 104 atoms): 369 to 467 s each on 16 vCPUs (AMD EPYC).", "r²SCAN optical spectrum in VASP, 4 runs (101 to 104 atoms): 696 to 1,322 s each on 16 vCPUs (AMD EPYC, Intel Xeon)."]}